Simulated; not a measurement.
{"formula": "Pd8Bi2Sb", "space_group": "C2/m", "property": "plasma frequency and Fermi velocity", "method": {"name": "r²SCAN", "program": "The DFT code and BoltzTraP2 26.3.1", "known_error": "In our tests on 28 metals, its plasma frequencies missed the measured ones by 13% in the median and were mostly too high, most of all in the magnets Fe and FeSn, at 1.7 and 2.6 times the measured."}, "notes": ["BoltzTraP2 interpolated the bands from 2507 irreducible k-points. The sums over the Fermi surface are at 300 K, without spin–orbit coupling. The plasma frequency is Drude's, unscreened. All electrons are taken to have one mean free path λ, which isn't calculated. Correlations that make electrons heavier are left out."], "structure": {"cell": {"a": 15.063, "b": 4.271, "c": 6.231, "beta": 106.16}, "sites": [["Pd", "4i", 0.0837, 0, 0.4409], ["Pd", "4i", 0.1676, 0, 0.9214], ["Pd", "4i", 0.3453, 0, 0.7952], ["Pd", "4i", 0.4697, 0, 0.2474], ["Bi", "4i", 0.3004, 0, 0.3356], ["Sb", "2a", 0, 0, 0]], "relaxed_in": "r²SCAN", "starting_structure": "a calculated one from the Alexandria database"}, "values": {"plasma_frequency_eV": 4.31, "rms_fermi_velocity_1e5_m_per_s": 5.46, "resistivity_times_mean_free_path_1e-16_ohm_m2": 15.6, "lowest_plasma_frequency_eV": 3.53, "highest_plasma_frequency_eV": 5.04, "resistivity_times_mean_free_path_along_best_axis_1e-16_ohm_m2": 12.3, "resistivity_times_mean_free_path_along_worst_axis_1e-16_ohm_m2": 20.7}, "ground_state": {"method": "r²SCAN", "program": "dft", "energy_above_hull_meV_per_atom": 28, "magnetic_order": "none"}, "notes_on_the_results": {"notes": ["The plasma frequency is 5.04 eV at 9° from the normal to the ab plane, 4.22 along b and 3.53 at 9° from a, with a root mean square of 4.31. On their own k-mesh, these sums have 0.42 states per eV and atom at the Fermi level.", "The resistivity times λ is 12.3 × 10⁻¹⁶ Ω m² at 11° from the normal to the ab plane, 15.9 along b and 20.7 at 11° from a, with a harmonic mean of 15.6."]}, "run_times": {"this_property": ["r²SCAN single point with band energies, 9 runs (11 atoms, 243 k-points): from 16 s (bands at 121 k-points) to 39 s (bands at 320 k-points) on 16 vCPUs (AMD EPYC), summing to 4.5 min.", "BoltzTraP2, band interpolation and Boltzmann transport, 4 runs (11 atoms): from 4 s (5 bands, 121 irreducible k-points) to 29 s (6 bands, 2,507 irreducible k-points) on 4 vCPUs (Intel Xeon), summing to 45 s.", "Together these used 74 vCPU-minutes."]}}